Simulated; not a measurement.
{"series": "elimination from an adsorbed fragment, as the site's atoms change (reaction: SiCl₃* + H* → SiCl₂* + HCl(g); crystal: Si; face: (001)-2×1; cover of the other sites: H; site: the two atoms of one dimer)", "what_changes": "the site's atoms", "about": "These values are gathered from the members' own records, and the series may have further members that aren't given here. A pair of members is compared in the methods that have both. The methods disagree on it if two put it in opposite orders, each by more than any stated margin, and it's otherwise too close to tell if one is within that margin. Signs are counted likewise. A percentage is null where the mean size is within the margin. Agreement between methods doesn't show that they're right.", "quantities": [{"quantity": "the barrier from the lowest earlier minimum on the surface to the saddle, in eV", "methods_and_checks": ["Plane-wave PAW DFT on slabs in the DFT code, with no zero-point terms. A learned potential proposed the structures, r²SCAN+rVV10 converged them, and any other method is a single point on those. This sort of step hasn't been checked against measurements. Where 17 of our saddles' energies from the gas were set against experiments, mostly for small molecules on silicon and metals, r²SCAN+rVV10 was off by 0.38 eV on average (70% of their mean size), and too low in 16. On the same structures the error was 0.30 eV (55%) in rev-vdW-DF2, 0.28 eV (51%) in RPBE. RPBE has no dispersion term, so can put a state that dispersion binds, as it does a large adsorbed molecule, far too high. The methods' agreement is therefore also counted without it. A value “on a cluster” is a hybrid's on the slab, corrected to the named method on a cluster that is cut from it, and so isn't independent of that hybrid's."], "members": [{"member": "at the two atoms of one dimer (Ge–SiCl₃ and Ge–H)", "r²SCAN+rVV10": 2.89, "CCSD(T) on a cluster": 3.17, "HSE06-D3(BJ)": 2.85, "rev-vdW-DF2": 2.54, "RPBE": 2.37, "ωB97M-V": 3.16}, {"member": "at the two atoms of one dimer (Si–SiCl₃ and Si–H)", "r²SCAN+rVV10": 2.89, "CCSD(T) on a cluster": 3.33, "HSE06-D3(BJ)": 2.97, "rev-vdW-DF2": 2.75, "RPBE": 2.68, "ωB97M-V": 3.32}], "agreement": {"margin": 0.03, "all methods but CCSD(T) on a cluster and RPBE": {"on_each_member's_sign": {"agree": 2, "disagree": 0}, "on_each_pair's_order": {"agree": 0, "disagree": 0, "too_close_to_tell": 1}}, "all methods": {"on_each_member's_sign": {"agree": 2, "disagree": 0}, "on_each_pair's_order": {"agree": 0, "disagree": 0, "too_close_to_tell": 1}}, "HSE06-D3(BJ) against r²SCAN+rVV10": {"on_each_member's_sign": {"agree": 2, "disagree": 0}, "on_each_pair's_order": {"agree": 0, "disagree": 0, "too_close_to_tell": 1}, "mean_difference": 0.02, "mean_absolute_difference_as_percent_of_the_mean_size": 2.1, "mean_absolute_difference_in_changes_between_members_as_percent_of_their_mean_size": null}, "rev-vdW-DF2 against r²SCAN+rVV10": {"on_each_member's_sign": {"agree": 2, "disagree": 0}, "on_each_pair's_order": {"agree": 0, "disagree": 0, "too_close_to_tell": 1}, "mean_difference": -0.245, "mean_absolute_difference_as_percent_of_the_mean_size": 8.5, "mean_absolute_difference_in_changes_between_members_as_percent_of_their_mean_size": null}, "ωB97M-V against r²SCAN+rVV10": {"on_each_member's_sign": {"agree": 2, "disagree": 0}, "on_each_pair's_order": {"agree": 0, "disagree": 0, "too_close_to_tell": 1}, "mean_difference": 0.35, "mean_absolute_difference_as_percent_of_the_mean_size": 12.1, "mean_absolute_difference_in_changes_between_members_as_percent_of_their_mean_size": null}, "CCSD(T) on a cluster against r²SCAN+rVV10": {"on_each_member's_sign": {"agree": 2, "disagree": 0}, "on_each_pair's_order": {"agree": 0, "disagree": 0, "too_close_to_tell": 1}, "mean_difference": 0.36, "mean_absolute_difference_as_percent_of_the_mean_size": 12.5, "mean_absolute_difference_in_changes_between_members_as_percent_of_their_mean_size": null}, "RPBE against r²SCAN+rVV10": {"on_each_member's_sign": {"agree": 2, "disagree": 0}, "on_each_pair's_order": {"agree": 0, "disagree": 0, "too_close_to_tell": 1}, "mean_difference": -0.365, "mean_absolute_difference_as_percent_of_the_mean_size": 12.6, "mean_absolute_difference_in_changes_between_members_as_percent_of_their_mean_size": null}}}, {"quantity": "the largest rise on the whole way from the reactants to the products, any desorption included, in eV", "methods_and_checks": ["Plane-wave PAW DFT on slabs in the DFT code, with no zero-point terms. A learned potential proposed the structures, r²SCAN+rVV10 converged them, and any other method is a single point on those. This sort of step hasn't been checked against measurements. Where 17 of our saddles' energies from the gas were set against experiments, mostly for small molecules on silicon and metals, r²SCAN+rVV10 was off by 0.38 eV on average (70% of their mean size), and too low in 16. On the same structures the error was 0.30 eV (55%) in rev-vdW-DF2, 0.28 eV (51%) in RPBE. RPBE has no dispersion term, so can put a state that dispersion binds, as it does a large adsorbed molecule, far too high. The methods' agreement is therefore also counted without it. A value “on a cluster” is a hybrid's on the slab, corrected to the named method on a cluster that is cut from it, and so isn't independent of that hybrid's."], "members": [{"member": "at the two atoms of one dimer (Ge–SiCl₃ and Ge–H)", "r²SCAN+rVV10": 2.89, "CCSD(T) on a cluster": 3.17, "HSE06-D3(BJ)": 2.85, "rev-vdW-DF2": 2.54, "RPBE": 2.37, "ωB97M-V": 3.16}, {"member": "at the two atoms of one dimer (Si–SiCl₃ and Si–H)", "r²SCAN+rVV10": 2.89, "CCSD(T) on a cluster": 3.33, "HSE06-D3(BJ)": 2.97, "rev-vdW-DF2": 2.75, "RPBE": 2.68, "ωB97M-V": 3.32}], "agreement": {"margin": 0.03, "all methods but CCSD(T) on a cluster and RPBE": {"on_each_member's_sign": {"agree": 2, "disagree": 0}, "on_each_pair's_order": {"agree": 0, "disagree": 0, "too_close_to_tell": 1}}, "all methods": {"on_each_member's_sign": {"agree": 2, "disagree": 0}, "on_each_pair's_order": {"agree": 0, "disagree": 0, "too_close_to_tell": 1}}, "HSE06-D3(BJ) against r²SCAN+rVV10": {"on_each_member's_sign": {"agree": 2, "disagree": 0}, "on_each_pair's_order": {"agree": 0, "disagree": 0, "too_close_to_tell": 1}, "mean_difference": 0.02, "mean_absolute_difference_as_percent_of_the_mean_size": 2.1, "mean_absolute_difference_in_changes_between_members_as_percent_of_their_mean_size": null}, "rev-vdW-DF2 against r²SCAN+rVV10": {"on_each_member's_sign": {"agree": 2, "disagree": 0}, "on_each_pair's_order": {"agree": 0, "disagree": 0, "too_close_to_tell": 1}, "mean_difference": -0.245, "mean_absolute_difference_as_percent_of_the_mean_size": 8.5, "mean_absolute_difference_in_changes_between_members_as_percent_of_their_mean_size": null}, "ωB97M-V against r²SCAN+rVV10": {"on_each_member's_sign": {"agree": 2, "disagree": 0}, "on_each_pair's_order": {"agree": 0, "disagree": 0, "too_close_to_tell": 1}, "mean_difference": 0.35, "mean_absolute_difference_as_percent_of_the_mean_size": 12.1, "mean_absolute_difference_in_changes_between_members_as_percent_of_their_mean_size": null}, "CCSD(T) on a cluster against r²SCAN+rVV10": {"on_each_member's_sign": {"agree": 2, "disagree": 0}, "on_each_pair's_order": {"agree": 0, "disagree": 0, "too_close_to_tell": 1}, "mean_difference": 0.36, "mean_absolute_difference_as_percent_of_the_mean_size": 12.5, "mean_absolute_difference_in_changes_between_members_as_percent_of_their_mean_size": null}, "RPBE against r²SCAN+rVV10": {"on_each_member's_sign": {"agree": 2, "disagree": 0}, "on_each_pair's_order": {"agree": 0, "disagree": 0, "too_close_to_tell": 1}, "mean_difference": -0.365, "mean_absolute_difference_as_percent_of_the_mean_size": 12.6, "mean_absolute_difference_in_changes_between_members_as_percent_of_their_mean_size": null}}}, {"quantity": "the reaction energy, in eV", "methods_and_checks": ["Plane-wave PAW DFT on slabs in the DFT code, with no zero-point terms. A learned potential proposed the structures, r²SCAN+rVV10 converged them, and any other method is a single point on those. This sort of step hasn't been checked against measurements. Where 17 of our saddles' energies from the gas were set against experiments, mostly for small molecules on silicon and metals, r²SCAN+rVV10 was off by 0.38 eV on average (70% of their mean size), and too low in 16. On the same structures the error was 0.30 eV (55%) in rev-vdW-DF2, 0.28 eV (51%) in RPBE. RPBE has no dispersion term, so can put a state that dispersion binds, as it does a large adsorbed molecule, far too high. The methods' agreement is therefore also counted without it. A value “on a cluster” is a hybrid's on the slab, corrected to the named method on a cluster that is cut from it, and so isn't independent of that hybrid's."], "members": [{"member": "at the two atoms of one dimer (Ge–SiCl₃ and Ge–H)", "r²SCAN+rVV10": 2.14, "CCSD(T) on a cluster": 2.2, "HSE06-D3(BJ)": 2.19, "rev-vdW-DF2": 1.98, "RPBE": 1.6, "ωB97M-V": 2.36}, {"member": "at the two atoms of one dimer (Si–SiCl₃ and Si–H)", "r²SCAN+rVV10": 2.35, "CCSD(T) on a cluster": 2.48, "HSE06-D3(BJ)": 2.39, "rev-vdW-DF2": 2.23, "RPBE": 1.79, "ωB97M-V": 2.56}], "agreement": {"margin": 0.03, "all methods but CCSD(T) on a cluster and RPBE": {"on_each_member's_sign": {"agree": 2, "disagree": 0}, "on_each_pair's_order": {"agree": 1, "disagree": 0}}, "all methods": {"on_each_member's_sign": {"agree": 2, "disagree": 0}, "on_each_pair's_order": {"agree": 1, "disagree": 0}}, "HSE06-D3(BJ) against r²SCAN+rVV10": {"on_each_member's_sign": {"agree": 2, "disagree": 0}, "on_each_pair's_order": {"agree": 1, "disagree": 0}, "mean_difference": 0.045, "mean_absolute_difference_as_percent_of_the_mean_size": 2.0, "mean_absolute_difference_in_changes_between_members_as_percent_of_their_mean_size": 4.8}, "rev-vdW-DF2 against r²SCAN+rVV10": {"on_each_member's_sign": {"agree": 2, "disagree": 0}, "on_each_pair's_order": {"agree": 1, "disagree": 0}, "mean_difference": -0.14, "mean_absolute_difference_as_percent_of_the_mean_size": 6.2, "mean_absolute_difference_in_changes_between_members_as_percent_of_their_mean_size": 19.0}, "ωB97M-V against r²SCAN+rVV10": {"on_each_member's_sign": {"agree": 2, "disagree": 0}, "on_each_pair's_order": {"agree": 1, "disagree": 0}, "mean_difference": 0.215, "mean_absolute_difference_as_percent_of_the_mean_size": 9.6, "mean_absolute_difference_in_changes_between_members_as_percent_of_their_mean_size": 4.8}, "CCSD(T) on a cluster against r²SCAN+rVV10": {"on_each_member's_sign": {"agree": 2, "disagree": 0}, "on_each_pair's_order": {"agree": 1, "disagree": 0}, "mean_difference": 0.095, "mean_absolute_difference_as_percent_of_the_mean_size": 4.2, "mean_absolute_difference_in_changes_between_members_as_percent_of_their_mean_size": 33.3}, "RPBE against r²SCAN+rVV10": {"on_each_member's_sign": {"agree": 2, "disagree": 0}, "on_each_pair's_order": {"agree": 1, "disagree": 0}, "mean_difference": -0.55, "mean_absolute_difference_as_percent_of_the_mean_size": 24.5, "mean_absolute_difference_in_changes_between_members_as_percent_of_their_mean_size": 9.5}}}]}